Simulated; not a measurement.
{"formula": "Sm2CuO4", "space_group": "I4/mmm", "property": "magnetic ground state among collinear orders", "method": {"name": "r²SCAN+U (U = 3 eV on Cu)", "program": "our DFT code", "known_error": "It can choose the wrong order, or give one to a crystal that really has none, and on three antiferromagnets of divalent Cu in our tests, r²SCAN with a U made the strongest coupling 1.3 to 1.9 times the measured one. Its competing phases and elements may have used one too. Put on one zero, their energies agreed within 0.13 meV per atom in nine of ten, but about one magnetic run in fifty ended in another state."}, "notes": ["The moments are spins alone, and a site's is that within a sphere whose radius is about 0.4 of its atom's shortest bond.", "Sm is calculated as trivalent, with its 4f electrons held in the core, so their moment and levels are left out. Its PAW file is pslibrary's, regenerated with an added f projector that was set by agreement with VASP.", "Sm's empty 4f level may really lie below the conduction band, and narrow the gap.", "In our tests on ten oxides and oxychlorides of divalent Cu, the gap in r²SCAN with a U missed measured ones by 0.4 eV on average, and was from 1.0 too narrow to 0.4 too wide."], "caution": "Some of these results are doubtful; see the notes after them.", "values": {"magnetic_order_without_4f_moments": "antiferromagnetic", "kind_of_order_is_decided_in_this_method": true, "net_moment_without_4f_moments_μB_per_formula_unit": 0.0, "site_moments_without_4f_moments_μB": {"Cu": [0.56, -0.56]}, "list_of_orders": [{"order": "the ground state's order (spins opposed in all of the Cu–Cu pairs at 3.91 Å and half at 6.60 Å)", "energy_meV_per_magnetic_atom": -170}, {"order": "spins opposed in half of the Cu–Cu pairs at 3.91 Å and half at 6.60 Å", "energy_meV_per_magnetic_atom": -69}, {"order": "no moments", "energy_meV_per_magnetic_atom": -10.1}, {"order": "parallel spins (0.4 μB on Cu)", "energy_meV_per_magnetic_atom": 0}]}, "structure": {"cell": {"a": 3.914, "c": 11.982}, "sites": [["Sm", "4e", 0, 0, 0.3504], ["Cu", "2a", 0, 0, 0], ["O", "4c", 0, 0.5, 0], ["O", "4d", 0, 0.5, 0.25]], "relaxed_in": "r²SCAN+U (U = 3 eV on Cu)", "starting_structure": "a calculated one from the Materials Project"}, "measured": ["The measured magnetic order of its Cu atoms is antiferromagnetic, with non-collinear Cu moments, by elastic neutron scattering (quoted by Armitage et al., arXiv:0906.2931, 2009).", "The measured magnetic order of its Sm atoms is antiferromagnetic, with the Cu moments in a non-collinear pattern (quoted by Armitage et al., arXiv:0906.2931, 2009). The calculation holds the 4f electrons of Sm in the core, and so leaves out their moments.", "The measured ordered moment of its Sm atoms is about 0.37 μB, by neutron diffraction (quoted by Riggs et al., arXiv:0909.3625, 2009). The calculation holds the 4f electrons of Sm in the core, and so leaves out their moments.", "A real order can be non-collinear, or repeat over a longer distance than any of the few arrangements that are calculated.", "An ordered moment that is measured by neutrons includes the orbital part, and in an antiferromagnet is lowered by zero-point fluctuations of the spins, while a calculated one is the spin within a sphere."], "ground_state": {"method": "r²SCAN+U", "program": "our DFT code", "energy_above_hull_meV_per_atom": 0}, "notes_on_the_results": {"notes": ["By their coarse meshes of k-points, the list's energies can be several meV off.", "Spins are opposed in all of the Cu–Cu pairs at 3.91 Å and in none at 5.53 Å. The spins form alternating (110) layers, 2.8 Å apart. The pairs that O bridges at over 140° are Cu–O–Cu at 3.91 Å (180°), all opposed.", "This is the lowest state found from five collinear starts. The list's distances and energies, per Cu, are from rougher runs with fewer k-points, on the structure relaxed from parallel spins. With the full k-points, and relaxed only where that promised a gain, this state lies 164 meV per Cu below parallel spins. Relaxing this order promised next to no gain, so its structure is the one to which the parallel start relaxed. The list leaves out further states, from 0.0 up. In the list, the states at −10.1 and 0 are metals.", "The electrons with a U may settle in several states, and this is the lowest that a search found in this cell."]}}